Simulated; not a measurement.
{"formula": "LaNiGaN", "space_group": "P4/nmm", "property": "Bader charges", "method": {"name": "r²SCAN, with Bader's analysis of the density", "program": "our DFT code", "known_error": "In our tests on over 100 crystals, our DFT code's and VASP's mean charges of an element differed by 0.01 e in the median, and by about 0.3 e at most, in perchlorates, where our DFT code's match a calculation with all the electrons."}, "notes": ["A Bader charge is not an oxidation state: in a salt it's usually smaller, and in an alloy it also counts how the atoms share the space.", "Our own script averages the atoms' charges, and gives any maximum of the density on a bond between two like atoms of a non-metal or metalloid to those atoms.", "Electrons between the atoms, as in an electride, count as an atom's unless the density has a maximum there."], "structure": {"origin_choice": 2, "cell": {"a": 3.787, "c": 8.998}, "sites": [["La", "2c", 0.25, 0.25, 0.3536], ["Ni", "2a", 0.75, 0.25, 0], ["Ga", "2c", 0.25, 0.25, 0.8434], ["N", "2c", 0.25, 0.25, 0.6237]], "relaxed_in": "r²SCAN", "starting_structure": "a calculated one from the Alexandria database"}, "values": {"mean_charges_e": {"La": 1.78, "Ni": -0.34, "Ga": 0.29, "N": -1.73}, "mean_basin_volumes_Å3": {"La": 19.8, "Ni": 15.1, "Ga": 14.6, "N": 15.0}}, "ground_state": {"method": "r²SCAN", "program": "our DFT code", "energy_above_hull_meV_per_atom": 50, "magnetic_order": "none"}, "run_times": {"this_property": ["Our DFT code, r²SCAN single point with Bader charges (8 atoms, 648 k-points): 38 s on 4 vCPUs (Intel Xeon)."]}}